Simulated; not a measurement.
{"step": "Si–H + H in a bond of the channel → bare Si + H₂, in a cell of charge −1", "site": "a dangling bond on Si, backed by two Si and one O", "place": "0.7 Å into the Si₀.₇₅Ge₀.₂₅ from interface 2, strained Si₀.₇₅Ge₀.₂₅(001) under SiO₂", "stack": "SiO₂ on strained Si₀.₇₅Ge₀.₂₅(001)", "series": ["H that takes the H off one passivated site (at H111, a dangling bond on Si, backed by two Si and one O) in a stack of SiO₂ on strained Si₀.₇₅Ge₀.₂₅(001), by that H", "the step X–H + H in a bond of the channel → bare X + H₂, in a cell of charge −1 (X is the site's own atom), at the dangling bonds in a stack of SiO₂ on strained Si₀.₇₅Ge₀.₂₅(001)", "X–H + H in a bond of the channel → bare X + H₂, in a cell of charge −1 (X is the site's own atom), at the dangling bond that H111 leaves in a stack of SiO₂ on Si(001) (model 3), and in stacks of the same bonding, by the channel's share of Ge"], "model": "The clean cell has 208 atoms and is 10.9 × 10.9 Å in the plane. It repeats 18 Å of Si₀.₇₅Ge₀.₂₅ and 12 Å of amorphous SiO₂, with no vacuum. In the plane the Si₀.₇₅Ge₀.₂₅ has r²SCAN's lattice constant of Si (a = 5.444 Å). The alloy is ordered, but its atoms that bond to the film's anions are all Si, and so are those that bear H. Its band edges are those of a 16-atom cell of another order, which in r²SCAN lay within 0.06 eV (about 10% of the gap) of the mean of six random 64-atom ones. The film is one small, fully bonded network of about 2.2 g/cm³, which stands in for the glass. The channel's atoms with one, two and three bonds to O number 2, 5 and 2 at interface 1, and 2, 5 and 0 at interface 2. The cell has the bonds of a model of SiO₂ on Si(001). That is one of 48 networks that were annealed by switching bonds under a model of springs, with six H atoms on chosen sorts of site. The learned potential PET-MAD relaxed the lowest, and r²SCAN chose among eight for a low energy, a clean gap, a small field in the channel and a usual density. The cell was aged until 47 anneals and pushes with PET-MAD proposed nothing that r²SCAN put 0.01 eV lower. r²SCAN then relaxed its atoms and its period. A real interface has many local structures, and this is only one. The disorder of so small a cell leaves a built-in field of about 0.5 V/nm in the film, in HSE06, which shifts its levels with depth. The alloy's order has two planes of pure Si and two of half Ge in turn, which a trend with depth will follow. The three planes beside interface 2 have no Ge.", "method": "Plane-wave PAW DFT in our DFT code, with waves that fade out about a cutoff of 510 eV and end at 561, the one k-point (¼, ¼, ¼) and 0.01 eV of Gaussian smearing. A model of springs sketched routes for this step, with its possible partners and the sides from which they meet. A learned potential followed those, and proposed 4 routes. The meta-GGA r²SCAN took a single point at each one's top, and relaxed the ends of each, with all atoms free in a fixed lattice. It ran a climbing-image nudged elastic band of five inner images on 1 of them. The screened hybrid HSE06 then relaxed that route's ends and band again. The values in the double range-separated hybrid HISS are single points on HSE06's structures. A charge's periodic images are removed by this study's own solution of Komsa and Pasquarello's model for layered dielectrics. A band edge is the bulk's in the same functional, lined up by the potential in its layer. Every functional's start, top and end were solved with a search for lower electronic states. This is one step at one site of one model, and another mechanism can be lower. The energies have no vibrations, tunnelling or temperature.", "known_errors": "Against 10 measured activation energies of H₂'s reaction with dangling bonds and of the H's loss, with zero-point terms, HSE06 was 0.35 eV off on average (16% of their size). That missed our marks, but beat predicting no change between like cases. The others' mean misses were: HISS 0.36 eV (17%), r²SCAN 0.39 eV (18%). At the Si and Ge of a channel, its barriers counted from H₂ in the gas were on average 0.33 eV too low (21%), and its energies to free an H atom 0.48 eV too high (18%). Some of the measured barriers count from H₂ dissolved in the oxide, which could move that first error by 0.1 eV (6%) either way. Those are all in Si, SiGe, SiC or SiO₂, and no other material's, passivant's or step's energy was checked. In 162 cases drawn at random, a wider search from another seed found a top over 0.1 eV lower in r²SCAN for 11, by up to 1.05 eV (65% of its barrier). In 124 cases, VASP's r²SCAN barrier on the same structures differed by 0.01 eV on average (0.9%). A site alone was relaxed once from the clean stack's structure, with no search for lower forms. ", "notes": ["In HSE06 and r²SCAN H210 starts on Si12 alone, and not midway in a bond.", "In r²SCAN another route's end, with the products placed otherwise, lies 0.18 eV under this one's, so the barrier from there is that much higher."], "conventions": "The reaction energy is the end's less the start's. Each is this route's own local minimum, with the reactants or the products side by side, and their lowest form can lie well under it. Atoms keep their numbers in the clean stack, but for added ones and the site's own H, which follow those, and z runs across the layers. Each near atom is given in one periodic image, so a bond may cross the cell's edge. An IAO charge is an atom's charge in our DFT code's intrinsic atomic orbitals. This thin cell's gap is wider than the bulk's, so it can hold a carrier on atoms that it would leave in a thick layer.", "bonds_in_HSE06": {"broken": ["Si1–H209", "Si12–H210"], "formed": ["Si12–Si20", "H209–H210"]}, "barrier_eV": {"HSE06": 1.05, "HISS": 1.22, "r²SCAN": 0.95}, "reverse_barrier_eV": {"HSE06": 0.19, "HISS": 0.26, "r²SCAN": 0.14}, "reaction_energy_eV": {"HSE06": 0.86, "HISS": 0.96, "r²SCAN": 0.81}, "eV over the neutral dangling bond alone, H₂ in the gas and an electron at the conduction edge of Si₀.₇₅Ge₀.₂₅": {"start": {"HSE06": -0.04, "HISS": -0.08, "r²SCAN": 0.02}, "top": {"HSE06": 1.01, "HISS": 1.14, "r²SCAN": 0.97}, "end": {"HSE06": 0.81, "HISS": 0.88, "r²SCAN": 0.83}}, "agreement_of_the_functionals": {"spread_of_the_barrier": "0.27 eV, or 26% of HSE06's barrier", "all_give_the_reaction_energy_one_sign": true}, "paths": {"HSE06": {"distance_along_it_angstrom": [0.0, 0.67, 1.24, 1.8, 2.34, 2.68, 3.02], "uncorrected_energy_eV": [0.0, 0.07, 0.37, 1.04, 0.91, 0.85, 0.83], "lengths_angstrom": {"Si1–H209": [1.46, 1.46, 1.5, 1.85, 2.17, 2.29, 2.37], "Si2–H210": [2.81, 2.77, 2.61, 2.62, 2.71, 2.72, 2.71], "Si12–Si20": [2.84, 2.79, 2.69, 2.5, 2.4, 2.4, 2.39], "Si12–H210": [1.54, 1.54, 1.57, 1.99, 2.32, 2.38, 2.43], "H209–H210": [2.26, 1.99, 1.57, 0.93, 0.79, 0.77, 0.76]}}, "r²SCAN": {"distance_along_it_angstrom": [0.0, 0.59, 1.22, 1.81, 2.18, 2.58, 3.02], "uncorrected_energy_eV": [0.0, 0.05, 0.32, 0.95, 0.88, 0.82, 0.8], "lengths_angstrom": {"Si1–H209": [1.46, 1.46, 1.5, 1.85, 2.09, 2.25, 2.37], "Si2–H210": [2.8, 2.77, 2.61, 2.61, 2.67, 2.68, 2.7], "Si12–Si20": [2.84, 2.8, 2.7, 2.5, 2.42, 2.4, 2.4], "Si12–H210": [1.54, 1.54, 1.57, 2.02, 2.29, 2.42, 2.5], "H209–H210": [2.28, 2.05, 1.6, 0.92, 0.8, 0.78, 0.76]}}}, "hydrogen's_vibrations_in_r²SCAN": {"moving_atoms_with_all_others_held": ["H209", "H210"], "harmonic_modes_per_cm": {"start": [640, 686, 768, 813, 1883, 2312], "top": ["223i", 560, 811, 1091, 1136, 1580], "end": [335, 484, 658, 675, 732, 3921]}, "zero_point_energy_to_add_eV": {"barrier": {"H": -0.119, "D": -0.084}, "reverse_barrier": {"H": -0.101, "D": -0.071}, "reaction_energy": {"H": -0.018, "D": -0.013}}}, "rates": {"about": "Estimates as (kT/h) exp(−barrier/kT), with any zero-point term above, and with no entropy or tunnelling. They are for atoms that already lie as at that end, so the supply of a reactant isn't in them. A barrier under 0.15 eV has none, nor has a path with no top between its ends, or an end that is held or that lies over a dip. The isotope ratio is from the harmonic partition functions of the modes above. An error of 0.1 eV is a factor of 18 at 125 °C, and of 6 at 400 °C.", "forward at 125 °C": {"log10_per_second": {"HSE06": 1.1, "HISS": -1.0, "r²SCAN": 2.4}, "spread_in_decades": 3.4, "rate_over_that_with_D_for_every_moving_H": 3.0}, "forward at 400 °C": {"log10_per_second": {"HSE06": 6.2, "HISS": 4.9, "r²SCAN": 6.9}, "spread_in_decades": 2.0, "rate_over_that_with_D_for_every_moving_H": 2.0}, "reverse at 125 °C": {"log10_per_second": {"HISS": 10.9}, "rate_over_that_with_D_for_every_moving_H": 3.3}, "reverse at 400 °C": {"log10_per_second": {"HISS": 12.0}, "rate_over_that_with_D_for_every_moving_H": 2.4}}, "electrons_in_HSE06": {"gap of Si₀.₇₅Ge₀.₂₅, eV": 0.91, "start": {"iao_charges": {"H209": -0.11, "H210": -0.19, "Si1": 0.69, "Si2": 1.02, "Si12": -0.06}, "localised orbitals over the valence edge of Si₀.₇₅Ge₀.₂₅": [{"eV": 0.16, "spin": "both", "filling": 1.0, "largest_shares": {"Si20": 0.28, "H210": 0.1, "Si12": 0.07, "Si28": 0.04}}]}, "top": {"iao_charges": {"H209": 0.0, "H210": -0.16, "Si1": 0.41, "Si2": 1.04, "Si12": -0.1}, "localised orbitals over the valence edge of Si₀.₇₅Ge₀.₂₅": [{"eV": 0.76, "spin": "both", "filling": 1.0, "largest_shares": {"Si1": 0.2, "H210": 0.12, "H209": 0.1, "Si10": 0.05}}]}, "end": {"iao_charges": {"H209": 0.03, "H210": -0.07, "Si1": 0.23, "Si2": 1.04, "Si12": -0.15}, "localised orbitals over the valence edge of Si₀.₇₅Ge₀.₂₅": [{"eV": 0.66, "spin": "both", "filling": 1.0, "largest_shares": {"Si1": 0.37, "Si9": 0.09, "Si10": 0.08, "O154": 0.06}}]}}, "ends_in_HSE06": {"start": [{"atom": "H209", "bonds_angstrom": {"Si1": 1.463}}, {"atom": "H210", "bonds_angstrom": {"Si12": 1.539}}, {"atom": "Si1", "bonds_angstrom": {"H209": 1.463, "O154": 1.643, "Si9": 2.338, "Si10": 2.344}, "bond_angles_degrees": [105.3, 106.0, 106.2, 108.7, 115.3, 115.6]}, {"atom": "Si2", "bonds_angstrom": {"O187": 1.659, "O175": 1.659, "Si13": 2.331, "Si12": 2.345}, "bond_angles_degrees": [97.0, 104.4, 109.5, 110.9, 115.8, 117.7]}, {"atom": "Si12", "bonds_angstrom": {"H210": 1.539, "Si2": 2.345, "Si3": 2.357, "Si17": 2.368}, "bond_angles_degrees": [90.2, 90.9, 91.3, 115.5, 121.5, 123.0]}], "end": [{"atom": "H209", "bonds_angstrom": {"H210": 0.762}}, {"atom": "H210", "bonds_angstrom": {"H209": 0.762}}, {"atom": "Si1", "bonds_angstrom": {"O154": 1.692, "Si10": 2.387, "Si9": 2.401}, "bond_angles_degrees": [96.9, 99.7, 104.9]}, {"atom": "Si2", "bonds_angstrom": {"O187": 1.646, "O175": 1.656, "Si13": 2.329, "Si12": 2.388}, "bond_angles_degrees": [96.5, 104.0, 105.4, 111.8, 118.7, 121.0]}, {"atom": "Si12", "bonds_angstrom": {"Si2": 2.388, "Si20": 2.39, "Si17": 2.39, "Si3": 2.401}, "bond_angles_degrees": [101.3, 102.9, 107.6, 111.1, 115.5, 116.7]}]}, "near_atoms_in_HSE06_angstrom": {"start": {"H210": [-0.24, 0.11, 0.14], "H209": [0.03, -2.0, -0.61], "Si12": [0.63, 0.94, 1.11], "Si2": [2.56, -0.1, 0.28], "O156": [-2.57, 0.23, -0.79], "O187": [2.17, -1.33, -0.76], "Si1": [-0.56, -2.9, 0.38], "Si139": [-1.85, 1.24, -1.81], "O160": [-1.11, 2.5, -1.12], "O207": [-0.77, 0.43, -2.69], "Si3": [-0.23, 2.95, 0.22], "Si17": [-0.37, -0.11, 2.98], "Si9": [-1.82, -1.55, 1.82], "Si6": [-3.35, -0.36, 0.51], "O178": [0.76, -1.71, -3.0], "Si133": [2.24, -1.56, -2.35], "O175": [3.41, 0.97, -0.65], "Si142": [-0.35, -0.76, -3.68], "O154": [-1.42, -4.0, -0.49], "O181": [2.95, -0.22, -2.94], "O205": [0.95, 4.04, -0.17], "Si128": [3.65, 1.08, -2.25], "Si13": [3.82, -1.38, 1.76], "Si20": [2.23, 2.52, 2.85], "Si10": [0.97, -4.14, 1.66], "Si129": [-2.27, -4.47, -1.77]}, "top, those over 0.1 Å from the start": {"H210": [0.0, 0.0, 0.0], "H209": [-0.08, -0.92, -0.09], "Si12": [0.88, 1.14, 1.37], "Si1": [-0.41, -2.69, 0.33], "O154": [-1.15, -3.72, -0.74], "Si129": [-2.16, -4.35, -1.8]}, "end, those over 0.1 Å from the start": {"H210": [0.01, 0.22, -0.42], "H209": [-0.14, -0.53, -0.47], "Si12": [0.99, 1.27, 1.54], "O187": [2.12, -1.22, -0.69], "Si1": [-0.4, -2.81, 0.08], "O160": [-1.04, 2.4, -1.04], "O207": [-0.86, 0.5, -2.83], "Si9": [-1.69, -1.63, 1.72], "Si133": [2.16, -1.51, -2.28], "Si20": [2.36, 2.63, 2.95]}}, "run_times": ["r²SCAN relaxation in our DFT code (208 atoms): 37 s on 16 vCPUs (AMD EPYC).", "r²SCAN single point with a search for lower states in our DFT code, 5 runs (207 to 209 atoms): 97 to 359 s each on 16 vCPUs (AMD EPYC, Intel Xeon).", "sketches of the reaction's routes from a model of springs: 3 s on 2 vCPUs (AMD EPYC).", "searches for saddles and their ends with a learned potential, and not DFT (209 atoms): 23 s on one shared H100.", "r²SCAN single point in our DFT code, 4 runs (209 atoms): 26 to 46 s each on 16 vCPUs (AMD EPYC).", "r²SCAN relaxation of a reaction's end in our DFT code, 9 runs (207 to 209 atoms): 77 to 126 s each on 16 vCPUs (AMD EPYC, Intel Xeon).", "r²SCAN elastic band in our DFT code (209 atoms): 511 s on 16 vCPUs (AMD EPYC).", "HSE06 relaxation in our DFT code (208 atoms): 221 s on 16 vCPUs (AMD EPYC).", "HSE06 single point with a search for lower states in our DFT code, 2 runs (208 to 209 atoms): 34 to 36 s each on one H100.", "HSE06 relaxation of a reaction's end in our DFT code (209 atoms): 17 s on one H100.", "HSE06 relaxation of a reaction's end in our DFT code, 2 runs (207 to 209 atoms): 16 to 29 s each on one H200.", "HSE06 elastic band in our DFT code (209 atoms): 73 s on one H200.", "HSE06 single point with a search for lower states in our DFT code, 3 runs (207 to 209 atoms): 27 to 28 s each on one H200.", "HISS single point with a search for lower states in our DFT code, 5 runs (207 to 209 atoms): 43 to 58 s each on one H200.", "r²SCAN displacements of hydrogen in our DFT code, 3 runs (209 atoms): 211 to 305 s each on 16 vCPUs (AMD EPYC)."]}